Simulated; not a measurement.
{"subject": "A step of wet etching: the B–O bond of B(OH)₂–OSi(OH)₃, attacked in water by water, with 4 further water molecules", "context": "The cluster is a free molecule that stands for one site of borosilicate glass, with no lattice to hold it. The etchant is met in rinses and every aqueous bath. Clusters and etchants are crossed systematically, so this needn't be a workable etch, and one step's rate isn't a film's etch rate.", "cluster_smiles": "O[Si](O)(O)[O:2][B:1](O)O", "etchant_smiles": "[OH2:3]", "numbered_atoms": "1 is the centre, 2 leaves it, and 3 or an atom like it attacks. Protons on N, O, S and halogens are free to move, so the names are of the starting forms.", "total_charge": 0, "method": {"search": "A learned potential (OrbMol-v2), with a correction for the solvent that we fitted to DFT, searched at random for the complexes, intermediates and saddles, with protons passing directly or by way of the other molecules. It kept only paths on which the named etchant breaks the named bond, though a water may bind the centre too, and which leave the cluster's other bonds whole. So an attack by another of the molecules, on another bond or on a capping group may be faster. Most of that search ran on a quicker network that we taught to copy the potential, which then refined the lowest. All structures are closed shells, so no path by way of radicals, or of the solid's own electrons and holes, was searched.", "structures_and_vibrations": "B3LYP-D4 in PySCF, in a C-PCM continuum of water with SMD's radii (but at least 2 Å for metals), then converged the lowest candidates, followed each saddle downhill to both its ends by relaxations in short steps, and gave the vibrations, by differences of its forces. Its basis is def2-SVP on H to F, and def2-TZVP on heavier atoms without the main groups' f functions, with diffuse functions on N, chalcogens and halogens. Every structure, vibration and energy here is from DFT or beyond. ", "energies": "Final energies are single points by PySCF, in the def2-TZVPD basis with density fitting, in SMD's continuum of water at 25 °C, with SMD18's radii for Br and I and at least 2 Å for each metal. Elements past Kr have def2's scalar-relativistic core potentials, and there is no other relativity, no spin–orbit coupling and no counterpoise correction. The second continuum is C-PCM, with 1.2 times the van der Waals radii (1.32 Å for H, and at least 2.4 Å for metals) and no surface tensions. The values in a vacuum are on the same structures. There most ions with two or more negative charges don't bind their last electrons, which only the basis holds in. CCSD(T) is a composite estimate of its basis limit in a vacuum, with ωB97M-V's solvation energy added: Hartree–Fock in quadruple zeta, MP2's correlation extrapolated from triple and quadruple zeta (both by PySCF), and Psi4's DLPNO-CCSD(T) less its local MP2 in triple zeta, with its normal cut-offs, but for a tight one on pairs and looser ones on triples. The bases are jun-cc-pV(n+d)Z for H, B to F and Al to Cl, cc-pwCVnZ for the d block, and aug-cc-pwCVnZ less its highest diffuse shell for the heavier p block, with core potentials from Cu on. The d block's outer cores and the heavier p block's d shells are correlated, and other cores are frozen. On 14 small reactions of ours, the local approximation was 0.014 eV (0.6% of their mean size) from canonical CCSD(T) on average, and at most 0.04 eV (3%), and bound every complex a little too weakly.", "charges_and_bond_orders": "Charges, Wiberg's bond orders (both in intrinsic atomic orbitals) and frontier levels are ωB97M-V's in SMD. Atoms are numbered by their lines in that point's own structure, and angles are in degrees.", "free_energies": "A free energy adds to each method's energy the zero-point and thermal terms of a rigid rotor and harmonic oscillator, with Grimme's free-rotor entropy for soft modes, at 1 mol/L. Each state is the lowest arrangement that was found for it, with no symmetry number or entropy of conformers, so values are for one bond. Changes of conformer and of hydrogen bonds, the moves of protons away from an intermediate's centre or within the reactants' and products' complexes, and a metal's uptake of water are all taken to be fast.", "barriers_and_rates": "The barrier is the largest rise in free energy along the path, from the separate reactants, their complex, or any intermediate that is reached before that rise's top. B3LYP-D4, with estimated thermal terms, judges which minima off the path are so reached. But where such a minimum seemed deep enough to raise the barrier, and its way in lay within about 30 kJ/mol of that top, ωB97M-V at 25 °C settles it for all methods. Every method's barrier is along the path that is lowest by ωB97M-V, which needn't be its own lowest. Rates are Eyring's, with no tunnelling or recrossing. The continuum is that of pure water at 25 °C at every temperature, which is a rough stand-in for a hot or concentrated bath, and its own entropy is counted in the energy. Bringing molecules together costs a gas's entropy here, so a barrier from the separate reactants probably grows too fast with temperature, by roughly 15 kJ/mol in 100 K, and these rates give no reliable activation energy."}, "known_errors": "These calculations missed their check against measurements, in every method. On 31 measured rates of molecules in water, ωB97M-V's barriers are 13 kJ/mol (17%) off on average, which is over a hundredfold in rate. It orders 49 of 53 clearly different pairs of molecules' rates rightly, but its differences are about as far off as the measured ones are large. Against 19 etch rates of Si, Ge and their compounds, each taken as one site's barrier, it's 27 kJ/mol (30%) off, and orders only 16 of 21 clear pairs rightly, so it doesn't predict selectivities. Its 22 activation energies are 30 kJ/mol (51%) too low on average. No molecule tested an oxidation, fluoride's attack on Si, or any bond of Si or Ge but Si–O, and nothing tested HfO₂, ZrO₂, a low-k film or any III–V compound but AlN. For four reactions of fluoroborates, ωB97M-V's barriers are 16 kJ/mol (17%) off on average. In our own tests, three new searches in place of the one, with an earlier and less thorough way of following them up, moved 102 barriers by 4 kJ/mol (6%) on average, 13 of them by over 10, and by at most 26. Converging and vibrating the structures again in a triple-zeta basis on every atom moved 21 smaller cases' barriers by 1.2 kJ/mol (1.4%) on average, and by at most 4. The forces leave out the grid's response. Adding it, on a finer grid, moved 34 structures' free energies by 0.3 kJ/mol on average (0.4% of a typical barrier), and by at most 3.", "separate_reactants": {"about": "The zero of every level is the cluster alone at 1 mol/L, and the etchant together with its waters at 11.1 mol/L, which is pure water's 55.3 shared among such clusters, each in the continuum.", "cluster": {"centre": "B2", "centre's_charge": 0.99, "centre's_neighbours": [{"atoms": "B2–O4", "group": "O(Si), which leaves", "length_ang": 1.375, "bond_order": 0.94, "charge": -0.89, "hydrogen_bonds_accepted": 0}, {"atoms": "B2–O1", "group": "OH", "length_ang": 1.367, "bond_order": 1.01, "charge": -0.75, "hydrogen_bonds_accepted": 0, "angle_from_the_leaving_atom": 121}, {"atoms": "B2–O3", "group": "OH", "length_ang": 1.369, "bond_order": 1.0, "charge": -0.75, "hydrogen_bonds_accepted": 0, "angle_from_the_leaving_atom": 119}], "highest_filled_eV": -11.565, "lowest_empty_eV": 0.49}, "etchant_with_its_waters": {"molecules": "5 H₂O", "highest_filled_eV": -11.423, "imaginary_modes_counted_as_real_per_cm": ["6i"]}}, "mechanism": "associative: the centre takes a new group, and the bond breaks afterwards", "lowest_path_found": [{"point": "the reactants' complex", "molecules": "BSiH₅O₆ + 5 H₂O", "free_energy_at_25_C_kJ_per_mol": {"ωB97M-V": 9.1, "PBE0-D3(BJ)": 4.4, "r²SCAN-D4": 1.3, "LC-ωPBE-D3(BJ)": 12.7, "ωB97M-V in C-PCM": 9.2}, "energy_without_thermal_terms_by_ωB97M-V_kJ_per_mol": -56.3, "centre": "B6", "centre's_charge": 0.96, "centre's_neighbours": [{"atoms": "B6–O5", "group": "O(Si), which leaves", "length_ang": 1.37, "bond_order": 0.95, "charge": -0.87, "hydrogen_bonds_accepted": 0}, {"atoms": "B6–O7", "group": "OH", "length_ang": 1.361, "bond_order": 1.05, "charge": -0.76, "hydrogen_bonds_accepted": 0, "angle_from_the_leaving_atom": 125}, {"atoms": "B6–O8", "group": "OH", "length_ang": 1.38, "bond_order": 0.97, "charge": -0.73, "hydrogen_bonds_accepted": 1, "angle_from_the_leaving_atom": 115}]}, {"point": "saddle 1", "what": "Between the two ends of its descents, B6–O10 forms.", "unstable_mode_per_cm": "219i", "that_mode_mostly_changes": ["B6–O10"], "free_energy_at_25_C_kJ_per_mol": {"ωB97M-V": 36.2, "PBE0-D3(BJ)": 37.3, "r²SCAN-D4": 30.4, "LC-ωPBE-D3(BJ)": 42.2, "ωB97M-V in C-PCM": 35.9}, "energy_without_thermal_terms_by_ωB97M-V_kJ_per_mol": -31.9, "centre": "B6", "centre's_charge": 0.92, "centre's_neighbours": [{"atoms": "B6–O5", "group": "O(Si), which leaves", "length_ang": 1.389, "bond_order": 0.91, "charge": -0.87, "hydrogen_bonds_accepted": 0}, {"atoms": "B6–O7", "group": "OH", "length_ang": 1.399, "bond_order": 0.92, "charge": -0.73, "hydrogen_bonds_accepted": 1, "angle_from_the_leaving_atom": 114}, {"atoms": "B6–O8", "group": "OH", "length_ang": 1.399, "bond_order": 0.92, "charge": -0.73, "hydrogen_bonds_accepted": 1, "angle_from_the_leaving_atom": 117}, {"atoms": "B6–O10", "group": "OH₂", "length_ang": 2.053, "bond_order": 0.26, "charge": -0.73, "hydrogen_bonds_accepted": 0, "angle_from_the_leaving_atom": 102}]}, {"point": "intermediate 1", "what": "an adduct", "molecules": "BSiH₇O₇ + 4 H₂O", "free_energy_at_25_C_kJ_per_mol": {"ωB97M-V": 29.0, "PBE0-D3(BJ)": 26.3, "r²SCAN-D4": 20.4, "LC-ωPBE-D3(BJ)": 29.0, "ωB97M-V in C-PCM": 34.4}, "energy_without_thermal_terms_by_ωB97M-V_kJ_per_mol": -45.7, "centre": "B6", "centre's_charge": 0.89, "centre's_neighbours": [{"atoms": "B6–O5", "group": "O(Si), which leaves", "length_ang": 1.432, "bond_order": 0.83, "charge": -0.89, "hydrogen_bonds_accepted": 0}, {"atoms": "B6–O7", "group": "OH", "length_ang": 1.451, "bond_order": 0.82, "charge": -0.76, "hydrogen_bonds_accepted": 1, "angle_from_the_leaving_atom": 111}, {"atoms": "B6–O8", "group": "OH", "length_ang": 1.449, "bond_order": 0.83, "charge": -0.76, "hydrogen_bonds_accepted": 1, "angle_from_the_leaving_atom": 109}, {"atoms": "B6–O9", "group": "OH₂", "length_ang": 1.593, "bond_order": 0.56, "charge": -0.63, "hydrogen_bonds_accepted": 0, "angle_from_the_leaving_atom": 110}]}, {"point": "saddle 2", "what": "Between the two ends of its descents, H26 moves from O8 to O10.", "unstable_mode_per_cm": "546i", "that_mode_mostly_changes": ["O8–H26", "O10–H26"], "free_energy_at_25_C_kJ_per_mol": {"ωB97M-V": 40.7, "PBE0-D3(BJ)": 33.3, "r²SCAN-D4": 24.9, "LC-ωPBE-D3(BJ)": 37.2, "ωB97M-V in C-PCM": 47.6}, "energy_without_thermal_terms_by_ωB97M-V_kJ_per_mol": -22.7, "note": "By ωB97M-V, with the thermal terms, it lies under a neighbouring minimum, and so is no barrier from that side.", "centre": "B6", "centre's_charge": 0.89, "centre's_neighbours": [{"atoms": "B6–O5", "group": "O(Si), which leaves", "length_ang": 1.468, "bond_order": 0.77, "charge": -0.89, "hydrogen_bonds_accepted": 1}, {"atoms": "B6–O7", "group": "OH", "length_ang": 1.457, "bond_order": 0.82, "charge": -0.77, "hydrogen_bonds_accepted": 1, "angle_from_the_leaving_atom": 109}, {"atoms": "B6–O8", "group": "OH", "length_ang": 1.517, "bond_order": 0.68, "charge": -0.67, "hydrogen_bonds_accepted": 1, "angle_from_the_leaving_atom": 109}, {"atoms": "B6–O11", "group": "OH", "length_ang": 1.473, "bond_order": 0.77, "charge": -0.73, "hydrogen_bonds_accepted": 2, "angle_from_the_leaving_atom": 109}], "other_changing_bonds": [{"atoms": "O8–H26", "length_ang": 1.243, "bond_order": 0.38}, {"atoms": "O10–H26", "length_ang": 1.179, "bond_order": 0.45}], "other_imaginary_modes_counted_as_real_per_cm": ["12i"]}, {"point": "intermediate 2", "what": "an adduct", "molecules": "BSiH₆O₇⁻ + H₃O⁺ + 3 H₂O", "free_energy_at_25_C_kJ_per_mol": {"ωB97M-V": 51.3, "PBE0-D3(BJ)": 43.5, "r²SCAN-D4": 36.6, "LC-ωPBE-D3(BJ)": 48.2, "ωB97M-V in C-PCM": 59.7}, "energy_without_thermal_terms_by_ωB97M-V_kJ_per_mol": -22.5, "centre": "B6", "centre's_charge": 0.88, "centre's_neighbours": [{"atoms": "B6–O5", "group": "O(Si), which leaves", "length_ang": 1.52, "bond_order": 0.68, "charge": -0.89, "hydrogen_bonds_accepted": 1}, {"atoms": "B6–O7", "group": "OH", "length_ang": 1.461, "bond_order": 0.81, "charge": -0.78, "hydrogen_bonds_accepted": 1, "angle_from_the_leaving_atom": 106}, {"atoms": "B6–O8", "group": "OH", "length_ang": 1.47, "bond_order": 0.79, "charge": -0.77, "hydrogen_bonds_accepted": 1, "angle_from_the_leaving_atom": 109}, {"atoms": "B6–O11", "group": "OH", "length_ang": 1.471, "bond_order": 0.77, "charge": -0.76, "hydrogen_bonds_accepted": 1, "angle_from_the_leaving_atom": 110}]}, {"point": "saddle 3", "what": "Between the two ends of its descents, B6–O5 breaks, H18 moves from O9 to O5 and H19 moves from O10 to O9.", "unstable_mode_per_cm": "582i", "that_mode_mostly_changes": ["O5–H18", "O9–H18"], "free_energy_at_25_C_kJ_per_mol": {"ωB97M-V": 55.9, "PBE0-D3(BJ)": 49.5, "r²SCAN-D4": 41.7, "LC-ωPBE-D3(BJ)": 52.1, "ωB97M-V in C-PCM": 63.0}, "energy_without_thermal_terms_by_ωB97M-V_kJ_per_mol": -5.3, "centre": "B6", "centre's_charge": 0.9, "centre's_neighbours": [{"atoms": "B6–O5", "group": "O(Si), which leaves", "length_ang": 1.608, "bond_order": 0.55, "charge": -0.85, "hydrogen_bonds_accepted": 1}, {"atoms": "B6–O7", "group": "OH", "length_ang": 1.449, "bond_order": 0.82, "charge": -0.8, "hydrogen_bonds_accepted": 0, "angle_from_the_leaving_atom": 106}, {"atoms": "B6–O8", "group": "OH", "length_ang": 1.437, "bond_order": 0.86, "charge": -0.8, "hydrogen_bonds_accepted": 0, "angle_from_the_leaving_atom": 107}, {"atoms": "B6–O11", "group": "OH", "length_ang": 1.452, "bond_order": 0.81, "charge": -0.76, "hydrogen_bonds_accepted": 1, "angle_from_the_leaving_atom": 107}], "other_changing_bonds": [{"atoms": "O5–H18", "length_ang": 1.221, "bond_order": 0.39}, {"atoms": "O9–H18", "length_ang": 1.191, "bond_order": 0.43}, {"atoms": "O9–H19", "length_ang": 1.03, "bond_order": 0.65}, {"atoms": "O10–H19", "length_ang": 1.543, "bond_order": 0.19}]}, {"point": "the products' complex", "molecules": "SiH₄O₄ + BH₃O₃ + 4 H₂O", "free_energy_at_25_C_kJ_per_mol": {"ωB97M-V": 14.1, "PBE0-D3(BJ)": 8.2, "r²SCAN-D4": 5.9, "LC-ωPBE-D3(BJ)": 17.6, "ωB97M-V in C-PCM": 18.0}, "energy_without_thermal_terms_by_ωB97M-V_kJ_per_mol": -55.3, "centre": "B6", "centre's_charge": 0.97, "centre's_neighbours": [{"atoms": "B6–O5", "group": "OH(Si), which leaves", "length_ang": 4.097, "bond_order": 0, "charge": -0.94, "hydrogen_bonds_accepted": 0}, {"atoms": "B6–O7", "group": "OH", "length_ang": 1.378, "bond_order": 0.98, "charge": -0.76, "hydrogen_bonds_accepted": 0}, {"atoms": "B6–O8", "group": "OH", "length_ang": 1.365, "bond_order": 1.03, "charge": -0.77, "hydrogen_bonds_accepted": 0}, {"atoms": "B6–O9", "group": "OH", "length_ang": 1.375, "bond_order": 0.98, "charge": -0.74, "hydrogen_bonds_accepted": 1}]}], "barrier": {"at_25_C_kJ_per_mol": {"ωB97M-V": 55.9, "PBE0-D3(BJ)": 49.5, "r²SCAN-D4": 41.7, "LC-ωPBE-D3(BJ)": 52.1, "ωB97M-V in C-PCM": 63.0}, "range_over_the_methods_kJ_per_mol": 21.3, "that_range_as_percent_of_ωB97M-V's_barrier": 38, "by_ωB97M-V_it_runs": "from the separate reactants to saddle 3", "its_parts_by_ωB97M-V_kJ_per_mol": {"energy_in_a_vacuum": -5.4, "the_continuum": 0.0, "zero_point_energy": 2.8, "thermal_enthalpy": -6.4, "minus_T_times_entropy": 64.9}, "the_same_rise_by_the_structures'_B3LYP-D4_kJ_per_mol": 47.6}, "rates": [{"celsius": 25, "barrier_by_ωB97M-V_kJ_per_mol": 55.9, "log10_of_the_rate_per_second_in_pure_water": {"ωB97M-V": 3.0, "PBE0-D3(BJ)": 4.1, "r²SCAN-D4": 5.5, "LC-ωPBE-D3(BJ)": 3.7, "ωB97M-V in C-PCM": 1.8}}, {"celsius": 80, "barrier_by_ωB97M-V_kJ_per_mol": 67.8, "log10_of_the_rate_per_second_in_pure_water": {"ωB97M-V": 2.8, "PBE0-D3(BJ)": 3.8, "r²SCAN-D4": 4.9, "LC-ωPBE-D3(BJ)": 3.4, "ωB97M-V in C-PCM": 1.8}}, {"celsius": 160, "barrier_by_ωB97M-V_kJ_per_mol": 85.1, "log10_of_the_rate_per_second_in_pure_water": {"ωB97M-V": 2.7, "PBE0-D3(BJ)": 3.5, "r²SCAN-D4": 4.4, "LC-ωPBE-D3(BJ)": 3.2, "ωB97M-V in C-PCM": 1.8}}], "another_path": {"mechanism": "associative: the centre takes a new group, and the bond breaks afterwards", "points": ["the reactants' complex", "saddle 1", "intermediate 1", {"point": "saddle 4", "what": "Between the two ends of its descents, B6–O5 breaks, H24 moves from O11 to O5, H26 moves from O12 to O11 and H27 moves from O13 to O12.", "unstable_mode_per_cm": "586i", "that_mode_mostly_changes": ["O5–H24", "O11–H24"], "free_energy_at_25_C_kJ_per_mol": {"ωB97M-V": 57.8, "PBE0-D3(BJ)": 53.0, "r²SCAN-D4": 44.4, "LC-ωPBE-D3(BJ)": 55.4, "ωB97M-V in C-PCM": 62.1}, "energy_without_thermal_terms_by_ωB97M-V_kJ_per_mol": 0.6, "centre": "B6", "centre's_charge": 0.88, "centre's_neighbours": [{"atoms": "B6–O5", "group": "O(Si), which leaves", "length_ang": 1.576, "bond_order": 0.58, "charge": -0.83, "hydrogen_bonds_accepted": 1}, {"atoms": "B6–O7", "group": "OH", "length_ang": 1.46, "bond_order": 0.82, "charge": -0.79, "hydrogen_bonds_accepted": 1, "angle_from_the_leaving_atom": 103}, {"atoms": "B6–O8", "group": "OH", "length_ang": 1.453, "bond_order": 0.82, "charge": -0.76, "hydrogen_bonds_accepted": 1, "angle_from_the_leaving_atom": 108}, {"atoms": "B6–O13", "group": "OH", "length_ang": 1.446, "bond_order": 0.83, "charge": -0.77, "hydrogen_bonds_accepted": 1, "angle_from_the_leaving_atom": 109}], "other_changing_bonds": [{"atoms": "O5–H24", "length_ang": 1.208, "bond_order": 0.4}, {"atoms": "O11–H24", "length_ang": 1.206, "bond_order": 0.42}, {"atoms": "O11–H26", "length_ang": 1.025, "bond_order": 0.66}, {"atoms": "O12–H26", "length_ang": 1.565, "bond_order": 0.18}]}, "the products' complex"], "barrier_at_25_C_kJ_per_mol": {"ωB97M-V": 57.8, "PBE0-D3(BJ)": 53.0, "r²SCAN-D4": 44.4, "LC-ωPBE-D3(BJ)": 55.4, "ωB97M-V in C-PCM": 62.1}}, "net_reaction": {"about": "That bond's reaction with the neutral reagent, between separate molecules in the continuum with no explicit water, each at 1 mol/L but for water, which is pure. Against eight measured equilibria, ωB97M-V's net reactions are 28 kJ/mol (109%) too favourable for the four in which HF replaces a borate's OH, and 6 (47%) off on average for the rest.", "smiles": "O + OB(O)O[Si](O)(O)O >> OB(O)O + O[Si](O)(O)O", "free_energy_at_25_C_kJ_per_mol": {"ωB97M-V": -10.5, "PBE0-D3(BJ)": -11.5, "r²SCAN-D4": -11.2, "LC-ωPBE-D3(BJ)": -10.7, "CCSD(T)": -9.6, "ωB97M-V in C-PCM": -9.5}, "energy_without_thermal_terms_by_ωB97M-V_kJ_per_mol": 4.2}, "other_saddles_or_held_points": {"about": "These are the structures' own B3LYP-D4 energies, with no thermal terms, above the reactants' complex. None is on the paths above.", "list": [{"between": ["the products' complex", "an adduct"], "is_a_saddle": true, "energy_kJ_per_mol": 49.4, "changing_bonds_ang": ["O–B 1.81"]}, {"between": ["intermediate 2", "an adduct"], "is_a_saddle": true, "energy_kJ_per_mol": 71.2, "changing_bonds_ang": ["O–H 1.17", "O–H 1.25"]}, {"between": ["intermediate 1", "an adduct"], "is_a_saddle": true, "energy_kJ_per_mol": 79.3, "changing_bonds_ang": ["O–H 1.22", "O–H 1.20", "O–H 1.61"]}]}, "starts_in_the_search": 9871, "series": ["B–OSi(OH)₃, with OH or F on the centre, in which what changes is the number of F groups on the centre", "B(OH)₂ bound to a bridge, in which what changes is the group that leaves", "B(OH)₂–OSi(OH)₃ with each etchant"], "structures_ang": {"the separate cluster": ["O 2.422 1.452 0.560", "B 1.533 0.458 0.258", "O 1.956 -0.838 0.142", "O 0.203 0.745 0.060", "Si -1.135 -0.137 -0.262", "O -1.400 -1.011 1.094", "O -0.992 -1.056 -1.603", "O -2.360 0.864 -0.652", "H 2.009 2.328 0.617", "H 2.907 -0.954 0.293", "H -2.158 -1.614 1.121", "H -0.351 -1.783 -1.606", "H -2.633 1.546 -0.021"], "the reactants' complex": ["O 0.852 -0.395 2.506", "Si 1.063 -0.262 0.901", "O 2.675 -0.192 0.674", "O 0.472 -1.531 0.049", "O 0.300 1.093 0.395", "B -0.133 1.770 -0.716", "O 0.518 1.800 -1.910", "O -1.315 2.466 -0.562", "O 1.642 -2.140 -2.383", "O -1.657 0.235 3.355", "O -2.139 -1.555 -0.395", "O 2.779 0.282 -2.014", "O -3.000 0.675 0.904", "H -0.046 -0.192 2.868", "H 2.944 -0.020 -0.260", "H -0.517 -1.561 -0.123", "H 1.361 1.282 -1.956", "H -1.599 2.932 -1.362", "H 1.215 -2.035 -1.500", "H 2.223 -2.911 -2.293", "H -2.095 -0.467 3.864", "H -2.554 0.577 1.773", "H -2.320 -1.427 -1.339", "H -1.666 1.010 3.940", "H 3.512 0.552 -2.588", "H 2.490 -0.619 -2.318", "H -2.501 -0.743 0.051", "H -2.503 1.379 0.441"], "saddle 1": ["O -0.263 -2.304 0.713", "Si 0.706 -1.595 -0.384", "O 1.076 -2.659 -1.576", "O 2.123 -1.207 0.338", "O -0.024 -0.297 -1.028", "B -0.168 1.080 -0.922", "O -1.396 1.565 -1.387", "O 0.996 1.851 -1.009", "O 1.773 0.579 2.447", "O -0.511 1.310 1.089", "O -2.316 -0.750 1.502", "O 3.474 0.658 -1.014", "O -3.601 0.032 -0.736", "H -1.038 -1.786 1.056", "H 0.355 -3.020 -2.113", "H 2.730 -0.605 -0.178", "H -1.478 2.529 -1.368", "H 0.846 2.807 -1.029", "H 0.290 1.103 1.629", "H 1.588 0.139 3.290", "H 1.982 -0.147 1.818", "H -1.188 0.654 1.373", "H -2.901 -0.940 2.250", "H -2.899 -0.548 0.723", "H 3.737 0.421 -1.916", "H 2.655 1.199 -1.114", "H -2.850 0.592 -1.049", "H -3.699 -0.660 -1.407"], "intermediate 1": ["O 0.962 0.555 2.676", "Si 0.053 1.215 1.486", "O -0.903 2.361 2.179", "O 1.026 2.013 0.439", "O -0.858 0.119 0.737", "B -0.879 -0.964 -0.198", "O -0.579 -2.222 0.460", "O -2.127 -0.925 -0.933", "O 0.269 -0.765 -1.286", "O 1.624 -1.993 1.974", "O -2.606 1.539 -1.991", "O 0.062 1.742 -2.119", "O 2.686 -1.076 -0.357", "H 1.273 -0.372 2.529", "H -1.502 2.081 2.887", "H 0.734 2.051 -0.501", "H -0.634 -2.981 -0.138", "H -2.211 -1.650 -1.569", "H 0.230 0.137 -1.722", "H 1.214 -0.884 -0.934", "H 1.843 -2.733 2.559", "H 0.793 -2.237 1.485", "H -3.007 2.086 -1.299", "H -2.517 0.635 -1.590", "H -0.931 1.819 -2.153", "H 0.406 2.085 -2.958", "H 2.499 -1.434 0.544", "H 3.081 -0.203 -0.207"], "saddle 2": ["O -0.253 2.166 -2.345", "Si 0.578 0.783 -2.033", "O 2.115 0.874 -2.595", "O -0.022 -0.491 -2.857", "O 0.561 0.544 -0.418", "B -0.412 0.996 0.585", "O -0.806 2.366 0.280", "O 0.229 0.956 1.959", "O 2.623 -1.117 0.416", "O 1.124 -1.204 2.585", "O -1.536 0.045 0.622", "O -2.377 -1.137 -1.695", "O -0.987 -2.450 1.614", "H -0.632 2.532 -1.511", "H 2.659 1.624 -2.312", "H -3.124 -0.646 -2.069", "H -1.573 2.658 0.792", "H 1.947 -0.484 0.074", "H 3.445 -0.607 0.479", "H -0.913 -0.797 -2.543", "H 1.826 -1.305 1.877", "H 0.381 -1.818 2.297", "H -0.791 -3.068 0.893", "H -2.255 0.360 1.188", "H -2.173 -0.687 -0.837", "H 0.693 -0.138 2.323", "H -1.234 -1.599 1.171", "H 0.907 1.643 2.061"], "intermediate 2": ["O 0.348 3.244 -1.194", "Si 0.779 1.669 -1.366", "O 2.376 1.609 -1.733", "O 0.042 0.953 -2.633", "O 0.462 0.868 0.022", "B -0.729 0.987 0.958", "O -1.377 2.254 0.631", "O -0.255 0.902 2.347", "O 1.561 -1.410 0.438", "O 0.254 -2.935 -1.148", "O -1.663 -0.129 0.740", "O 0.811 -1.501 2.880", "O -1.576 -1.026 -1.757", "H -0.391 3.311 -0.548", "H 2.989 2.122 -1.185", "H 0.097 -2.124 3.090", "H -2.149 2.414 1.191", "H 1.169 -0.481 0.237", "H 1.281 -1.592 1.411", "H -0.599 0.227 -2.418", "H 1.067 -2.067 -0.185", "H 0.770 -3.178 -1.932", "H -1.719 -0.689 -0.824", "H -1.398 -0.912 1.245", "H 0.374 -0.606 2.797", "H -0.456 -2.321 -1.473", "H -2.454 -1.194 -2.131", "H 0.385 1.602 2.539"], "saddle 3": ["O 0.444 3.030 -0.706", "Si 0.457 1.395 -0.737", "O 1.931 0.928 -1.290", "O -0.634 0.799 -1.783", "O 0.226 0.776 0.772", "B -1.049 1.128 1.686", "O -1.744 2.199 1.001", "O -0.538 1.498 2.977", "O 1.256 -1.299 1.439", "O 0.434 -2.728 -0.527", "O -1.870 -0.068 1.766", "O -1.922 -1.272 -0.643", "O 2.092 -1.623 -2.414", "H -0.314 3.384 -0.208", "H 2.735 1.267 -0.866", "H -2.807 -1.561 -0.908", "H -2.443 1.863 0.422", "H 0.788 -0.250 1.124", "H 0.983 -1.940 0.680", "H -1.170 0.021 -1.475", "H 2.225 -1.239 1.431", "H 0.982 -2.385 -1.277", "H 1.748 -1.576 -3.320", "H -1.508 -0.703 2.401", "H -2.008 -0.887 0.272", "H -0.453 -2.315 -0.644", "H 2.093 -0.694 -2.094", "H 0.066 2.252 2.918"], "the products' complex": ["O 2.715 -0.198 -2.850", "Si 1.917 0.149 -1.468", "O 2.804 1.167 -0.545", "O 0.543 0.896 -1.980", "O 1.595 -1.247 -0.687", "B -2.450 -0.802 -1.161", "O -3.443 -1.756 -1.115", "O -1.642 -0.726 -2.259", "O -2.370 0.008 -0.053", "O 0.930 -1.057 1.938", "O -0.673 2.151 0.048", "O 1.381 1.605 1.751", "O -1.729 -1.320 2.302", "H 3.451 -0.827 -2.815", "H 2.422 1.416 0.332", "H 0.113 1.504 -1.323", "H -3.449 -2.325 -1.899", "H -0.878 -0.107 -2.186", "H -1.732 0.761 -0.083", "H -2.048 -0.872 1.485", "H 1.355 -1.220 0.275", "H 1.421 -1.622 2.554", "H -0.006 2.101 0.777", "H -1.037 3.050 0.059", "H 1.665 2.069 2.552", "H 1.237 0.657 2.003", "H -0.035 -1.224 2.115", "H -2.057 -2.230 2.233"], "saddle 4": ["O -2.015 2.664 -0.800", "Si -0.423 2.324 -0.648", "O 0.185 3.573 0.210", "O 0.374 2.217 -2.061", "O -0.257 0.920 0.216", "B -0.980 -0.449 -0.077", "O -2.049 -0.058 -0.992", "O -1.436 -0.995 1.189", "O 0.859 -0.251 -3.076", "O -0.090 -2.632 2.894", "O 1.588 0.638 1.745", "O 1.939 -1.850 1.178", "O -0.028 -1.385 -0.632", "H -2.520 1.841 -0.966", "H 1.127 3.782 0.127", "H 0.546 1.327 -2.461", "H -2.472 -0.831 -1.389", "H -2.130 -0.448 1.582", "H 0.336 -0.480 -3.861", "H 1.783 -0.396 -3.337", "H -0.443 -3.528 2.790", "H -0.638 -2.065 2.293", "H 1.289 0.735 2.665", "H 0.650 0.809 1.005", "H 1.385 -2.284 1.869", "H 1.824 -0.350 1.611", "H 1.296 -1.753 0.425", "H 0.300 -1.073 -1.499"]}, "run_times": ["search by a learned potential (OrbMol-v2) plus a model of solvation (28 atoms): 795 s on 32 vCPUs (AMD EPYC).", "convergence of saddles, with the descents to their ends, by B3LYP-D4 in C-PCM water, in PySCF, 7 runs (28 atoms): 491 to 1,766 s each on 8 vCPUs (AMD EPYC, Intel Xeon).", "relaxation of the lowest candidates by B3LYP-D4 in C-PCM water, in PySCF, 4 runs (28 atoms): 373 to 502 s each on 8 vCPUs (AMD EPYC, Intel Xeon).", "vibrations by B3LYP-D4 in C-PCM water, in PySCF, 9 runs (13 to 28 atoms): 165 to 1,414 s each on 16 vCPUs (AMD EPYC, Intel Xeon).", "def2-TZVPD single points in PySCF, in four functionals in SMD water, and in ωB97M-V also in C-PCM and a vacuum, 11 runs (28 atoms): 531 to 693 s each on 8 vCPUs (AMD EPYC, Intel Xeon).", "search by a learned potential (OrbMol-v2) plus a model of solvation, 2 runs (13 to 15 atoms): 172 to 538 s each on 16 vCPUs (AMD EPYC).", "relaxation of the lowest candidates by B3LYP-D4 in C-PCM water, in PySCF, 5 runs (3 to 15 atoms): 17 to 233 s each on 4 vCPUs (AMD EPYC).", "vibrations by B3LYP-D4 in C-PCM water, in PySCF, 4 runs (3 to 15 atoms): 7 to 242 s each on 4 vCPUs (AMD EPYC).", "search by a learned potential (OrbMol-v2) plus a model of solvation, 3 runs (3 to 9 atoms): 10 to 208 s each on 4 vCPUs (AMD EPYC).", "def2-TZVPD single points in PySCF, in four functionals in SMD water, and in ωB97M-V also in C-PCM and a vacuum, 5 runs (3 to 15 atoms): 18 to 234 s each on 4 vCPUs (AMD EPYC, Intel Xeon)."]}